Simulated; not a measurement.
{"guest": "H", "face": "tetragonal MoSi₂(110)", "about": "H in place of Mo, from the face inwards. That bears on whether it gathers at the face of a growing film of MoSi2, or is buried in it. The face was cut from the crystal with a = 3.22, c = 7.87 Å, with Mo and Si outermost.", "method": "Plane-wave PAW DFT in VASP 6.6.1, with its usual datasets at 450 eV. rev-vdW-DF2 made the structures, from the proposals of the learned potential PET-MAD. RPBE, BEEF-vdW and r²SCAN+rVV10 are single points on those, with all lengths scaled to each one's own lattice. The face is an ideal one, in a small cell with no other defect, and energies are electronic unless they say otherwise. The slab is Mo18Si36, 11.4 Å thick with its lowest 18 atoms held, in a cell of 0.54 nm² by 24.9 Å. Its k-mesh is 3×3 for structures and 5×5 for energies, which are extrapolated from a Gaussian smearing of 0.2 eV, and have a dipole correction. The slab's runs have no spin, and each state was tested for a magnet from one start in rev-vdW-DF2. Against rev-vdW-DF2's, lengths are +0.5% in RPBE, +0.0% in BEEF-vdW, -0.5% in r²SCAN+rVV10. The guest is counted from ½ H2, in the gas, and the atom that it replaces from solid Mo, which needn't be in equilibrium with this compound.", "search": "One Mo atom was replaced in each of 3 of its planes. At each site, PET-MAD relaxed 32 starts up to 1.5 Å off the site, and DFT the lowest one or two that stayed within 2.4 Å of it and left the other atoms on theirs. Any structure in which whole planes of the film had slid was set aside, even if lower, since these values are for the unfaulted film. The guest may be lower between the atoms, on top of the face, or where a neighbour has filled the site, none of which is sought here, and nor is any barrier.", "known_errors": ["Our check against measurements, mostly quoted ones, had only lone atoms in pure metals, with no halogen and only two on a lattice site. It added the interstitials' zero-point energies. For the deepest H's energy against the enthalpy of solution in the bulk, in 14 cases (H), rev-vdW-DF2 was off by a mean 0.11 eV (24% of their mean size), and by 21% in the changes between them, which met our mark. The first figure is 42% in RPBE, 52% in BEEF-vdW and 23% in r²SCAN+rVV10. For the face's state against the deepest, beside the enthalpy of segregation, in 15 cases (C, S, Si and H), rev-vdW-DF2 was off by a mean 0.29 eV (23% of their mean size), and by 56% in the changes between them, which missed our mark. The first figure is 25% in RPBE, 25% in BEEF-vdW and 30% in r²SCAN+rVV10. Those on a lattice site were off by 0.70 eV (50%) and 0.75 eV (79%), against measurements that we had marked beforehand as weak.", "In random samples, the differences between a case's states and tops moved by a mean 0.01 eV (1% of their mean size) and at most 0.10 eV, in 174 cases, with two more k-points each way in rev-vdW-DF2. Lone atoms' formation energies then moved by a mean 0.01 eV (1% of their mean size) and at most 0.14 eV, in 171 cases. The Bader charges' grid wasn't tested.", "Our DFT code, a second code with its own datasets, differed on the energies between states and tops by a mean 0.02 eV (1% of their mean size) and at most 0.14 eV, in 122 cases, and in r²SCAN+rVV10 by a mean 0.02 eV (1% of their mean size) and at most 0.15 eV, in 122 cases. It didn't repeat the formation energies.", "On lattice sites, a larger slab moved those differences in rev-vdW-DF2 by a mean 0.11 eV (13% of their mean size) and at most 0.53 eV, in 18 cases, and the formation energies by a mean 0.09 eV (5% of their mean size) and at most 0.59 eV, in 20 cases.", "Between the atoms, a larger slab moved those differences in rev-vdW-DF2 by a mean 0.08 eV (4% of their mean size) and at most 0.37 eV, in 9 cases, and the formation energies by a mean 0.05 eV (4% of their mean size) and at most 0.20 eV, in 9 cases.", "With three times the starts, on the same potential, 1 of 119 states and 1 of 15 tops were new or over 0.05 eV lower."], "sites": [{"site_under_the_outermost_atoms_Å": 0.1, "the_guest_lies": "at the side of the vacancy, whose own cost these energies include", "formation_energy_eV": {"rev-vdW-DF2": 1.25, "RPBE": 1.49, "BEEF-vdW": 1.51, "r²SCAN+rVV10": 1.52, "range": "0.27 eV, 19% of their mean size", "signs": "agree"}, "energy_over_that_at_4.6_Å_eV": {"rev-vdW-DF2": -2.87, "RPBE": -2.77, "BEEF-vdW": -3.04, "r²SCAN+rVV10": -3.09, "range": "0.32 eV, 11% of their mean size", "signs": "agree"}, "in_rev-vdW-DF2": {"move_off_the_site_Å": 2.1, "height_over_the_clean_face's_outermost_atoms_Å": 1.24, "nearest_neighbours_Å": {"Si": [1.52]}, "bader_charge_e": -0.59, "largest_move_of_a_film_atom_Å": 0.25, "it_and_its_neighbours_Å": "H 0.00 0.00 1.24; Si 0.91 -0.09 0.03"}}, {"site_under_the_outermost_atoms_Å": 2.3, "the_guest_lies": "at the side of the vacancy, whose own cost these energies include", "formation_energy_eV": {"rev-vdW-DF2": 3.8, "RPBE": 3.94, "BEEF-vdW": 4.22, "r²SCAN+rVV10": 4.26, "range": "0.46 eV, 11% of their mean size", "signs": "agree"}, "energy_over_that_at_4.6_Å_eV": {"rev-vdW-DF2": -0.32, "RPBE": -0.31, "BEEF-vdW": -0.32, "r²SCAN+rVV10": -0.35, "range": "0.04 eV, 12% of their mean size", "signs": "agree"}, "in_rev-vdW-DF2": {"move_off_the_site_Å": 1.42, "height_over_the_clean_face's_outermost_atoms_Å": -1.38, "nearest_neighbours_Å": {"Mo": [1.75], "Si": [1.89, 2.01]}, "bader_charge_e": -0.33, "largest_move_of_a_film_atom_Å": 0.17, "it_and_its_neighbours_Å": "H 0.00 0.00 -1.38; Mo 1.28 0.18 -0.20; Si 0.80 1.42 -2.35; Si -1.28 0.17 0.15"}}, {"site_under_the_outermost_atoms_Å": 4.6, "the_guest_lies": "at the side of the vacancy, whose own cost these energies include", "formation_energy_eV": {"rev-vdW-DF2": 4.13, "RPBE": 4.25, "BEEF-vdW": 4.54, "r²SCAN+rVV10": 4.6, "range": "0.47 eV, 11% of their mean size", "signs": "agree"}, "in_rev-vdW-DF2": {"move_off_the_site_Å": 1.45, "height_over_the_clean_face's_outermost_atoms_Å": -3.51, "nearest_neighbours_Å": {"Mo": [1.79], "Si": [1.85, 2.03]}, "bader_charge_e": -0.39, "largest_move_of_a_film_atom_Å": 0.12, "it_and_its_neighbours_Å": "H 0.00 0.00 -3.51; Mo 0.91 1.03 -2.36; Si -0.43 -1.24 -2.20; Si 1.70 -0.03 -4.62"}}], "run_times": ["rev-vdW-DF2 single points on a crystal at several volumes in VASP, 2 runs (1 to 3 atoms): 353 to 444 s each on 16 vCPUs (AMD EPYC).", "RPBE single points on a crystal at several volumes in VASP, 2 runs (1 to 3 atoms): 25 to 72 s each on 16 vCPUs (AMD EPYC).", "BEEF-vdW single points on a crystal at several volumes in VASP, 2 runs (1 to 3 atoms): 420 to 454 s each on 16 vCPUs (AMD EPYC).", "r²SCAN+rVV10 single points on a crystal at several volumes in VASP, 2 runs (1 to 3 atoms): 94 to 568 s each on 16 vCPUs (AMD EPYC).", "a search with the learned potential PET-MAD, 4 runs (54 atoms): 37 to 50 s each on 16 vCPUs (AMD EPYC, Intel Xeon).", "rev-vdW-DF2 relaxation of a slab in VASP, with the learned potential PET-MAD choosing the steps, 7 runs (54 atoms): 353 to 794 s each on 16 vCPUs (AMD EPYC, Intel Xeon).", "rev-vdW-DF2 single point on a slab in VASP, with Bader's charges by critic2, 4 runs (54 atoms): 416 to 558 s each on 16 vCPUs (AMD EPYC, Intel Xeon).", "RPBE, BEEF-vdW and r²SCAN+rVV10 single points on a slab in VASP, 4 runs (54 atoms): 1,921 to 2,242 s each on 16 vCPUs (AMD EPYC, Intel Xeon).", "rev-vdW-DF2 test for spin in VASP, 4 runs (54 atoms): 999 to 5,185 s each on 16 vCPUs (AMD EPYC, Intel Xeon).", "rev-vdW-DF2 relaxation of a molecule, and its single points in four functionals, in VASP (2 atoms): 132 s on 16 vCPUs (AMD EPYC)."]}